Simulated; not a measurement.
{"formula": "ZnTe", "space_group": "F-43m", "property": "a calculation that gave no result", "of": {"calculation": "a search for hops in a learned potential", "settings": {"ion": "Te", "by": "interstitial"}}, "method": {"name": "a search for hops in a learned potential, for the crystal as relaxed in r²SCAN+rVV10", "program": "UPET 0.3.1, and the DFT code"}, "notes": ["The remaining notes are on the crystal's structure and ground state.", "The gap in r²SCAN+rVV10 is typically 20 to 30% too narrow, by our tests.", "With spin–orbit coupling a gap in r²SCAN+rVV10 is usually too narrow, so it needn't be nearer the real one than the gap without."], "structure": {"cell": {"a": 6.082}, "sites": [["Zn", "4a", 0, 0, 0], ["Te", "4c", 0.25, 0.25, 0.25]], "relaxed_in": "r²SCAN+rVV10", "starting_structure": "a measured one from the Crystallography Open Database"}, "ground_state": {"method": "r²SCAN+rVV10", "program": "dft", "energy_above_hull_meV_per_atom": 0, "magnetic_order": "none"}, "notes_on_the_results": {"notes": ["No barrier is given for interstitial Te, since the search in the learned potential failed to reach the saddle of a hop that may decide the barrier, and a second search, in PET-OMat, gave no sound path either. So DFT had no sound path to calculate. The search ran in the learned potential PET-MAD, in a supercell of 54 atoms that repeats every 12.9 Å, with the crystal's lattice held. The interstitial and its saddles were then relaxed again in a cell of 324 atoms (22.4 Å), whose energies are given. The potential has no notion of charge. The interstitial can rest in several forms. Form A is a pair of Te atoms 2.72 Å apart that share one Te site. Form B, which is 0.02 eV higher, is at (0.04, 0.04, 0.71), with 1 Zn at 2.44 Å and 2 Te at 2.85 Å. Energies are counted from the interstitial's lowest form. The interstitial's lowest hop is one from form A to form A, in which 2 atoms move together, by 1.90 and 0.81 Å, with its saddle at 0.17 eV. Of 9 candidate hops, 3 were followed to a saddle, and 2 of those proved to be several hops in a row. Halfway along, and roughly relaxed by the potential in the smaller cell, 2 hops whose saddles weren't reached lie at 0.20 eV and 0.34 eV. The search broke down there, so that is no result. Every barrier, place, length and energy here, but the perfect crystal's, comes from structures that the learned potential relaxed and DFT didn't. Fixed settings of the search for hops, unless a run says otherwise: BFGS relaxes the defect's forms to 0.015 eV/Å or for 150 steps, whichever comes first. A band starts with 5 to 9 images between its ends, and has springs of 1 eV/Å² and the improved tangent. FIRE moves it to 0.3 eV/Å or for 25 steps, and then, with its top image climbing and looser limits for the others, to 0.04 eV/Å or for 80 steps. A band that passes a resting place is split there. A top image that hasn't settled is then moved on its own, by BFGS. A hop is given up if its ends relax to other places, if over 0.12 eV/Å is left on its top image, or if an atom jumps over 2.2 Å between images. In a larger cell BFGS relaxes each form and saddle to 0.01 eV/Å or for 110 steps, with a saddle kept from moving along its band. Any band still running 120 minutes into the search is stopped, and so is any relaxation at 180 minutes. Within one search, any second potential only recalculates the energies, with no atom moved, and its figures aren't given here."]}, "run_times": {"this_calculation": ["The learned potential PET-MAD, relaxations and nudged elastic bands for an interstitial's hops (55 atoms, at least 3 paths, minima and saddles relaxed again with 325 atoms): 8.2 min on 16 vCPUs (Intel Xeon).", "The learned potential PET-OMat, relaxations and nudged elastic bands for an interstitial's hops (55 atoms, at least 5 paths, minima and saddles relaxed again with 325 atoms): 2.7 min on 16 vCPUs (AMD EPYC).", "Together these used 2.9 vCPU-hours."]}}